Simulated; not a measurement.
{"formula": "Er3Cu4Ge4", "space_group": "Immm", "property": "relaxed structure and formation energy", "method": {"name": "r²SCAN", "program": "our DFT code", "known_error": "On compounds of trivalent lanthanides with 4f in the core in our tests, it missed measured volumes by 1.5% and five formation enthalpies by 0.1 eV per atom on average. Its competing phases and elements may have used one too. Put on one zero, their energies agreed within 0.13 meV per atom in nine of ten, but about one magnetic run in fifty ended in another state."}, "notes": ["A learned potential took the relaxation's first steps, and DFT finished it. No distortion of lower symmetry was looked for, except any that an order of spins or orbitals brings, so the crystal may be unstable against one.", "The hull is built from a list of measured and predicted phases of these elements, in the same method. Most of those were relaxed by a learned potential and then loosely by DFT, which in a few left the potential's cell as it was.", "The states at the Fermi level are averaged over about 0.1 eV.", "A label such as Er1 counts that element's sites, in the structure's order.", "The formation energy is relative to hcp Er (taken without spin, though weak 5d moments would lower it by about 20 meV per atom), fcc Cu and diamond Ge.", "Er is calculated as trivalent, with its 4f electrons held in the core, so their moment and levels are left out. Its PAW file is pslibrary's, regenerated with an added f projector that was set by agreement with VASP.", "Holding 4f in the core leaves false steps in formation energy from one lanthanide to the next. The energy above the hull mostly cancels these steps. A frozen 4f shell overstates the lanthanides' contraction. In our r²SCAN tests against measured cells, insulators' volumes were typically 2% too large with Pr or Nd and 1 to 2% too small with Dy to Tm, against 0.5% too large with Y, La or Lu."], "structure": {"cell": {"a": 4.14, "b": 6.584, "c": 13.741}, "sites": [["Er", "2a", 0, 0, 0], ["Er", "4j", 0.5, 0, 0.3699], ["Cu", "8l", 0, 0.3101, 0.3307], ["Ge", "4h", 0, 0.1917, 0.5], ["Ge", "4i", 0, 0, 0.2168]], "relaxed_in": "r²SCAN", "before_relaxation": {"source": "a measured one from the Crystallography Open Database", "space_group": "Immm", "cell": {"a": 4.152, "b": 6.605, "c": 13.789}, "sites": [["Er", "2a", 0, 0, 0], ["Er", "4j", 0.5, 0, 0.367], ["Cu", "8l", 0, 0.312, 0.3282], ["Ge", "4h", 0, 0.191, 0.5], ["Ge", "4i", 0, 0, 0.212]]}}, "values": {"formation_energy_eV_per_atom": -0.693, "energy_above_hull_meV_per_atom": 0, "band_gap_eV": 0.0, "states_at_fermi_level_per_eV_per_atom": 0.19, "unenhanced_sommerfeld_coefficient_mJ_per_K2_per_mol_of_atoms": 0.44, "density_g_per_cm3": 9.28, "volume_Å3_per_atom": 17.02, "magnetic_order_without_4f_moments": "none", "dimensions_of_bonding": 3, "is_polar": false, "nearest_neighbours_Å": {"Cu–Ge": 2.45, "Er–Ge": 2.9}, "neighbours": {"Er1": "6 Ge (4 at 2.90 and 2 at 2.98 Å) and 8 Cu at 3.36 Å", "Er2": "6 Ge (2 at 2.95 and 4 at 3.01 Å), 6 Cu (4 at 2.96 and 2 at 3.03 Å) and 1 Er at 3.58 Å [2 more Ge at 3.50 Å]", "Cu": "4 Ge (1 at 2.45, 2 at 2.50 and 1 at 2.57 Å), 1 Cu at 2.50 Å and 5 Er (2 at 2.96, 1 at 3.03 and 2 at 3.36 Å) [2 more Cu at 3.13 Å]", "Ge1": "2 Cu at 2.45 Å, 1 Ge at 2.52 Å and 6 Er (2 at 2.90 and 4 at 3.01 Å)", "Ge2": "6 Cu (4 at 2.50 and 2 at 2.57 Å) and 3 Er (2 at 2.95 and 1 at 2.98 Å) [2 more Er at 3.50 Å]"}, "lowest_mixture_of_other_formulas": [{"formula": "ErCuGe", "space_group": "P6_3mc", "share_of_atoms": 0.545, "formation_energy_eV_per_atom": -0.768, "structure_is_from": "the Materials Project"}, {"formula": "ErCu2Ge2", "space_group": "I4/mmm", "share_of_atoms": 0.455, "formation_energy_eV_per_atom": -0.53, "structure_is_from": "the Materials Project"}], "energy_above_that_mixture_meV_per_atom": -33}, "measured": ["Measured at an unlisted temperature: a = 4.152 Å, b = 6.605 Å and c = 13.789 Å (Wawrzyńska et al., Journal of Magnetism and Magnetic Materials 264, 192, 2003; COD 1532692). The relaxed volume is 0.9% smaller. In the measured cell, the relaxed fractional coordinates put every atom within 0.07 Å of its measured place.", "The measured magnetic order is antiferromagnetic, by neutron diffraction, on a powder (Wawrzyńska and Szytuła, Materials Science-Poland, 2006). The calculation holds the 4f electrons of Er in the core, and so leaves out their moments.", "A real order can be non-collinear, or repeat over a longer distance than any of the few arrangements that are calculated.", "Measured: volume 17.19 Å³/atom (diffraction)."], "notes_on_the_results": {"notes": ["No other structure of this formula was found to lie lower.", "The relaxed crystal is itself among the listed phases, one from the Materials Project, and the Materials Project or the COD lists a sample in its space group.", "No lower state came from starting with parallel spins."]}, "run_times": {"relaxation_and_ground_state": ["The learned potential PET-OMat, first guess at the structure, which DFT may not use (11 atoms): 6 s on 4 vCPUs (AMD EPYC).", "Our DFT code, r²SCAN single point, 5 runs (11 atoms): from 14 s (48 k-points, spin-polarised) to 34 s (480 k-points) on 4 vCPUs (AMD EPYC), summing to 1.8 min.", "Our DFT code, r²SCAN relaxation, 2 runs (11 atoms): 12 s (192 k-points, 5 steps) and 17 s (480 k-points, 3 steps) on 16 vCPUs (AMD EPYC).", "Our DFT code, r²SCAN single point with band energies (11 atoms, 240 k-points, bands at 193 k-points): 15 s on 16 vCPUs (AMD EPYC).", "Together these used 19 vCPU-minutes."]}}